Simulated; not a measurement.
{"formula": "ZrZn2", "space_group": "Fd-3m", "property": "relaxed structure and ground state", "method": {"name": "HSEsol", "program": "dft", "in_general": "The crystal is relaxed with density functional theory in a plane-wave PAW code, using HSEsol, a hybrid of PBEsol with a quarter of exact exchange at short range, with spin. DFT starts from a learned potential's guess (PET-MAD or PET-OMat) where that lies near the starting structure, and from the starting structure too where the guess goes far. A few collinear magnetic orders are tried wherever a moment survives, and the relaxation keeps the starting symmetry unless such an order lowers it. All this is at 0 K, for perfectly ordered crystals, without zero-point energy, spin–orbit coupling, a Hubbard U or long-range dispersion forces. Here r²SCAN relaxes each crystal first and searches its magnetic orders. HSEsol then relaxes it again on a coarser k-mesh, and its energy is corrected to the usual mesh by the change that r²SCAN shows between the two. In HSE06, where we tested it, that leaves an error of about 2 meV per atom in an insulator, and up to 20 in a metal. Where both functionals give a crystal no moments and a gap of over 0.15 eV, and r²SCAN shows that the coarser mesh displaces its structure, that is corrected in the same way.", "caveats": ["In a magnetic alloy or element, HSEsol has several states of the d orbitals, and one of lower symmetry may lie below this one. In our tests in HSE06 one did in four of eight such metals, by 0.04 to 0.21 eV per atom.", "HSEsol keeps HSE06's screening length, which HSE06's authors chose partly by its agreement with 13 solids' measured band gaps."]}, "notes": ["In a magnetic alloy or element, HSEsol has several states of the d orbitals, and one of lower symmetry may lie below this one. In our tests in HSE06 one did in four of eight such metals, by 0.04 to 0.21 eV per atom.", "HSEsol began from r²SCAN's result, and ran on a coarser k-mesh. Its energy is corrected to the usual mesh by the change that r²SCAN shows between the two, which in a metal leaves it uncertain by 5 to 20 meV per atom."], "values": {"volume_Å3_per_atom": 16.36, "density_g_per_cm3": 7.51, "formation_energy_eV_per_atom": -0.341, "band_gap_eV": 0.0, "magnetic_order": "ferromagnetic", "net_spin_moment_μB_per_formula_unit": 1.07, "largest_atomic_spin_moment_μB": 0.66}, "structure": {"origin_choice": 2, "cell": {"a": 7.322}, "sites": [["Zr", "8a", 0.125, 0.125, 0.125], ["Zn", "16d", 0.5, 0.5, 0.5]], "relaxed_in": "HSEsol", "starting_structure": "a measured one from the Crystallography Open Database", "before_relaxation": {"space_group": "Fd-3m", "origin_choice": 2, "cell": {"a": 7.397}, "sites": [["Zr", "8a", 0.125, 0.125, 0.125], ["Zn", "16d", 0.5, 0.5, 0.5]]}}, "measured": ["Measured at an unlisted temperature: a = 7.397 Å (Schreurs et al., Materials Research Bulletin 24, 1141, 1989; COD 1540924). The relaxed volume is 3.0% smaller."], "notes_on_the_results": {"notes": ["Relaxed ZrZn₂: space group Fd-3m, 6 atoms in the primitive cell, 16.36 Å³ per atom, 7.51 g/cm³", "Neighbours: Zr has 12 Zn at 3.04 Å and 4 Zr at 3.17 Å. Zn has 6 Zn at 2.59 Å and 6 Zr at 3.04 Å [icosahedron].", "Formation energy: −0.341 eV per atom, from ω-Zr (space group P6/mmm; HSEsol puts this form 12 meV per atom lower than hcp Zr) and hcp Zn (space group P6_3/mmc).", "Magnetism: ferromagnetic, with a net moment of 1.07 μB per formula unit (μ₀M = 0.254 T). The moments within atomic spheres, whose radii are about 0.4 of each atom's shortest bond and so grow with it, are Zr 0.66 μB. This order is the lowest that a search in r²SCAN found from seven collinear starts. In r²SCAN itself, the best order with opposed spins lies 51 meV per Zr above parallel spins.", "r²SCAN had relaxed the crystal to 16.57 Å³ per atom.", "Band gap (HSEsol): none, so it is a metal."]}, "run_times": {"this_calculation": ["r²SCAN single point, 10 runs: from 4 s (6 atoms, 7×7×7 k-mesh, light settings) to 11 s (12 atoms, 256 k-points, spin-polarised, light settings) on 4 vCPUs (AMD EPYC), summing to 63 s.", "r²SCAN single point, 3 runs (spin-polarised): from 7 s (12 atoms, 216 k-points, light settings) to 14 s (24 atoms, 108 k-points, light settings) on 16 vCPUs, summing to 30 s.", "r²SCAN relaxation (6 atoms, 7×7×7 k-mesh, spin-polarised, 4 steps): 7 s on 4 vCPUs (AMD EPYC).", "r²SCAN relaxation (12 atoms, 196 k-points, spin-polarised, 5 steps): 9 s on 16 vCPUs (Intel Xeon).", "r²SCAN single point (6 atoms, 7×7×7 k-mesh, spin-polarised, light settings): 13 s on 4 vCPUs (AMD EPYC).", "HSEsol single point, 2 runs (spin-polarised): 20 s (6 atoms, 128 k-points) and 2.1 min (12 atoms, 64 k-points) on 16 vCPUs (AMD EPYC).", "HSEsol relaxation (6 atoms, 128 k-points, spin-polarised, 4 steps): 88 s on 16 vCPUs (Intel Xeon).", "Together these used 78 vCPU-minutes."]}}